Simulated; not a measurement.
{"formula": "YRh3C", "space_group": "Pm-3m", "property": "Seebeck coefficient against doping and temperature", "of": {"carriers": "electrons"}, "method": {"name": "Boltzmann equation at a constant relaxation time, on r²SCAN's bands with spin–orbit coupling", "program": "The DFT code and BoltzTraP2 26.3.1", "known_error": "In our tests on six undoped semimetals at 300 K, it had the wrong sign in four, and missed the measured coefficients by 9 to 177 μV/K. In later tests with the DFT code on ScAs and WSi₂, whose bands overlap by over 1 eV, it had the right signs, and missed their small coefficients by up to 7 μV/K. Our only test on a doped crystal whose bands overlap by over 0.1 eV in r²SCAN was Cu₃SbSe₄, which is really a semiconductor, and there it missed measured coefficients by up to 340 μV/K."}, "notes": ["Each mass is that of one parabolic band with as many electrons and the same conductivity or Seebeck coefficient. Those are of the electrons alone, and count the undoped crystal's own among them.", "While one sign of carrier conducts, the coefficient depends on how the relaxation time changes with energy, and not on its length. The second set of values has scattering in proportion to the density of states, which in doped crystals missed measurements by more, nearly always falling short, and sometimes had the wrong sign. Among undoped semimetals it had the measured sign in CoSi, NbP, NbAs, TaAs and ScAs, but on r²SCAN's bands not in Fe₂VAl.", "Doping only moves the Fermi level in the static crystal's bands, which is crude at 10²¹ per cm³. Phonon drag and polarons are left out, and whether the crystal can be so doped or so heated isn't calculated."], "caution": "Some of these results are doubtful; see the notes after them.", "values": {"net_doping_per_cm3": [1e+18, 1e+19, 1e+20, 1e+21], "seebeck_coefficient_microvolt_per_K": {"300 K": [-10, -10, -11, -12], "600 K": [-12, -12, -14, -23], "900 K": [-5, -5, -8, -28]}, "seebeck_coefficient_with_scattering_by_density_of_states_microvolt_per_K": {"300 K": [11, 10, 8, 5], "600 K": [29, 29, 27, 16], "900 K": [24, 24, 25, 27]}, "conductivity_over_relaxation_time_1e18_per_ohm_m_s": {"300 K": [76, 76, 77, 92], "600 K": [78, 78, 79, 92], "900 K": [84, 84, 85, 94]}, "undoped_seebeck_coefficient_microvolt_per_K": {"300 K": -10, "600 K": -12, "900 K": -5}, "undoped_seebeck_coefficient_with_scattering_by_density_of_states_microvolt_per_K": {"300 K": 11, "600 K": 29, "900 K": 24}, "undoped_conductivity_over_relaxation_time_1e18_per_ohm_m_s": {"300 K": 76, "600 K": 78, "900 K": 84}, "undoped_carriers_of_each_sign_per_cm3": {"300 K": 6.2e+20, "600 K": 6.6e+20, "900 K": 8e+20}, "fermi_level_above_the_conduction_band_bottom_eV": {"300 K": [0.13, 0.13, 0.15, 0.26], "600 K": [0.13, 0.13, 0.14, 0.25], "900 K": [0.13, 0.13, 0.14, 0.24]}, "conductivity_mass_in_electron_masses": {"300 K": [0.88, 0.88, 0.87, 0.89], "600 K": [0.89, 0.89, 0.89, 0.92], "900 K": [0.93, 0.93, 0.93, 0.97]}, "seebeck_mass_in_electron_masses": {"300 K": [1.7, 1.7, 1.7, 1.5], "600 K": [1.7, 1.7, 1.6, 1.6], "900 K": [1.7, 1.7, 1.7, 1.7]}, "highest_power_factor_over_relaxation_time_1e10_W_per_m_K2_s": {"300 K": 1.3, "600 K": 4.7, "900 K": 7.5}, "doping_at_that_power_factor_per_cm3": {"300 K": 1e+21, "600 K": 1e+21, "900 K": 1e+21}, "seebeck_coefficient_at_that_power_factor_microvolt_per_K": {"300 K": -12, "600 K": -23, "900 K": -28}, "overlap_of_these_bands_eV": 1.19}, "structure": {"cell": {"a": 4.151}, "sites": [["Y", "1a", 0, 0, 0], ["Rh", "3c", 0, 0.5, 0.5], ["C", "1b", 0.5, 0.5, 0.5]], "relaxed_in": "r²SCAN", "starting_structure": "a calculated one from the Materials Project"}, "ground_state": {"method": "r²SCAN", "program": "dft", "energy_above_hull_meV_per_atom": 8, "magnetic_order": "none"}, "notes_on_the_results": {"notes": ["The undoped crystal's own electrons and holes change the coefficient by 10 μV/K or more up to 10²¹ per cm³ at 300 K, up to 10²¹ at 600 K and up to 10²¹ at 900 K, and the second set's often at heavier doping and lower temperature too. Those values hang on the overlap, and on giving electrons and holes the same relaxation time. r²SCAN can close a real gap. HSE06 gives these bands no gap.", "The bands have an overlap of 1.19 eV, against an overlap of 1.26 eV without spin–orbit coupling. A narrow gap or an overlap can change much with the method, and these results with it.", "Within 0.3 eV of their bottom, the conduction bands have minima at Γ (one valley, shared by 2 bands).", "BoltzTraP2 interpolated the bands from 688 k-points that symmetry leaves distinct, and misses further points in and around the overlap by about 1 meV.", "If the real crystal has a gap, even HSE06 may leave it too narrow or closed, since the structure was relaxed without one, which can move the bonds that set it.", "The undoped values hang on the overlap, and the coefficient above all on the assumption that electrons and holes have the same relaxation time. At 300, 600 and 900 K the two sets disagree even in its sign, so the bands alone don't settle it.", "The highest power factor is sought among the dopings of 10¹⁷ to 10²¹ per cm³ that give the coefficient the carriers' own sign, and leave the Fermi level within 0.5 eV of the overlap. At 300, 600 and 900 K it is still rising at one of those limits. At 300, 600 and 900 K its coefficient is under 100 μV/K in size, so the carriers' own conduction of heat would leave a poor thermoelectric."]}, "run_times": {"this_property": ["r²SCAN+SOC single point with band energies (5 atoms, 686 k-points, bands at 35 k-points): 18 s on 4 vCPUs (AMD EPYC).", "r²SCAN+SOC single point with band energies, 3 runs (5 atoms, 686 k-points): from 15 s (bands at 179 k-points) to 18 s (bands at 258 k-points) on 16 vCPUs (AMD EPYC), summing to 49 s.", "BoltzTraP2, band interpolation and Boltzmann transport (5 atoms, 9 bands, 688 irreducible k-points): 48 s on 4 vCPUs (Intel Xeon).", "BoltzTraP2, band interpolation and search for valleys (5 atoms, 9 bands, 688 irreducible k-points): 42 s on 4 vCPUs (Intel Xeon).", "Together these used 20 vCPU-minutes."]}}